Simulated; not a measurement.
{"formula": "Sr5CaZn4", "space_group": "P4/mmm", "property": "plasma frequency and Fermi velocity", "method": {"name": "r²SCAN", "program": "The DFT code and BoltzTraP2 26.3.1", "known_error": "In our tests on 28 metals, its plasma frequencies missed the measured ones by 13% in the median and were mostly too high, most of all in the magnets Fe and FeSn, at 1.7 and 2.6 times the measured."}, "notes": ["BoltzTraP2 interpolated the bands from 455 irreducible k-points. The sums over the Fermi surface are at 300 K, without spin–orbit coupling. The plasma frequency is Drude's, unscreened. All electrons are taken to have one mean free path λ, which isn't calculated. Correlations that make electrons heavier are left out."], "values": {"plasma_frequency_eV": 3.64, "rms_fermi_velocity_1e5_m_per_s": 4.6, "resistivity_times_mean_free_path_1e-16_ohm_m2": 19.5, "lowest_plasma_frequency_eV": 3.07, "highest_plasma_frequency_eV": 3.9, "resistivity_times_mean_free_path_along_best_axis_1e-16_ohm_m2": 16.8, "resistivity_times_mean_free_path_along_worst_axis_1e-16_ohm_m2": 28.7}, "structure": {"cell": {"a": 3.913, "c": 21.615}, "sites": [["Sr", "1a", 0, 0, 0], ["Sr", "2g", 0, 0, 0.1785], ["Sr", "2g", 0, 0, 0.355], ["Ca", "1d", 0.5, 0.5, 0.5], ["Zn", "2h", 0.5, 0.5, 0.0886], ["Zn", "2h", 0.5, 0.5, 0.2697]], "relaxed_in": "r²SCAN", "starting_structure": "a calculated one from the Alexandria database"}, "ground_state": {"method": "r²SCAN", "program": "dft", "energy_above_hull_meV_per_atom": 43, "magnetic_order": "none"}, "notes_on_the_results": {"notes": ["The plasma frequency is 3.90 eV in the ab plane and 3.07 along c, with a root mean square of 3.64. On their own k-mesh, these sums have 0.80 states per eV and atom at the Fermi level.", "The resistivity times λ is 16.8 × 10⁻¹⁶ Ω m² in the ab plane and 28.7 along c, with a harmonic mean of 19.5."]}, "run_times": {"this_property": ["r²SCAN single point with band energies (10 atoms, 128 k-points, bands at 44 k-points): 23 s on 4 vCPUs (AMD EPYC).", "r²SCAN single point with band energies, 6 runs (10 atoms, 128 k-points): from 12 s (bands at 84 k-points) to 22 s (bands at 320 k-points) on 16 vCPUs (AMD EPYC), summing to 1.7 min.", "BoltzTraP2, band interpolation and Boltzmann transport, 4 runs (10 atoms, 10 bands): from 8 s (44 irreducible k-points) to 9 s (455 irreducible k-points) on 4 vCPUs (AMD EPYC), summing to 34 s.", "Together these used 30 vCPU-minutes."]}}